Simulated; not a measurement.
{"formula": "Rb2LiCeI6", "space_group": "Fm-3m", "property": "magnetic ground state among collinear orders", "method": {"name": "r²SCAN+U (U = 1 eV on Ce)", "program": "dft", "known_error": "On oxides and halides of Ce and uranium we have tested it on only two measured magnets, which are too few to give its error."}, "notes": ["The moments are spins alone, and a site's is that within a sphere whose radius is about 0.4 of its atom's shortest bond.", "The values with spin–orbit coupling rest on a further run, with no atom moved and the spins started along c. All the others leave it out. A small change in Ce's spin doesn't show that the coupling matters little.", "The electrons with a U may settle in several states, and this is the lowest that a search found in this cell. The moment on Ce is the spin alone, without the orbital moment, which opposes the spin and is usually larger.", "In our tests on UO₂, CeO₂ and CeF₃, the gap in r²SCAN+U was about 1 to 3 eV too narrow (against the measured gaps in Chen and Kaltsoyannis, J. Phys. Chem. C 126, 11426, 2022; Lukens et al., Chemical Science, 2023; and Itoh et al., Journal of Luminescence, 2009)."], "caution": "Some of these results are doubtful; see the notes after them.", "values": {"magnetic_order": "ferromagnetic", "kind_of_order_is_decided_in_this_method": false, "net_moment_μB_per_formula_unit": 1.0, "magnetisation_T": 0.026, "site_moments_μB": {"Ce": 1.02}, "with_spin_orbit": {"sizes_of_spin_moments_μB": {"Ce": 1.02}, "net_spin_moment_μB_per_formula_unit": 0.99}, "without_it_on_the_same_k_points": {"sizes_of_spin_moments_μB": {"Ce": 1.02}, "net_spin_moment_μB_per_formula_unit": 1.0}, "list_of_orders": [{"order": "spins opposed in 2/3 of the Ce–Ce pairs at 8.58 Å", "energy_meV_per_magnetic_atom": -0.1}, {"order": "spins opposed in half of the Ce–Ce pairs at 8.58 Å", "energy_meV_per_magnetic_atom": -0.1}, {"order": "parallel spins", "energy_meV_per_magnetic_atom": 0}, {"order": "no moments", "energy_meV_per_magnetic_atom": 984}]}, "structure": {"cell": {"a": 12.137}, "sites": [["Rb", "8c", 0.25, 0.25, 0.25], ["Li", "4a", 0, 0, 0], ["Ce", "4b", 0.5, 0.5, 0.5], ["I", "24e", 0.2436, 0, 0]], "relaxed_in": "r²SCAN+U (U = 1 eV on Ce)", "starting_structure": "a calculated one from the Materials Project"}, "ground_state": {"method": "r²SCAN+U", "program": "dft", "energy_above_hull_meV_per_atom": 52}, "notes_on_the_results": {"notes": ["By their coarse meshes of k-points, the list's energies can be several meV off.", "The competing phase LiI in space group P6_3mc has its ions in tetrahedra, and isn't the usual form, which is rock salt.", "The magnetic order is undecided, since the lowest states are too close to rank with confidence. One of them has opposed spins and no net moment, and the values are for another. The spins lie 8.6 Å or more apart and hardly couple, so they would be paramagnetic at all but the lowest temperatures.", "No state is clearly lower than this one, of those found from four collinear starts. The list's distances and energies, per Ce, are from rougher runs with fewer k-points, on the structure relaxed from parallel spins. With the full k-points, and relaxed only where that promised a gain, the best other state lies 0.1 meV per Ce lower. That is so slight that parallel spins are shown by convention. In the list, the state at +984 is a metal."]}}